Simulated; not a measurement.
{"formula": "VB2", "space_group": "P6/mmm", "property": "the elastic constants, and the bulk, shear and Young's moduli", "method": {"name": "small strains, starting from the crystal as relaxed in PBEsol", "program": "our DFT code", "run_in": "PBEsol", "as_run": ["Our DFT code strained the relaxed crystal, in PBEsol."], "in_general": "The cell is strained slightly along each independent direction, its atoms are relaxed, and the elastic constants are read from the stresses, in the ground state's own method and magnetic order. The moduli are Hill's means for a dense polycrystal at 0 K. They say how a perfect crystal gives at first, and nothing of when it yields or breaks. Our DFT code, VASP or ABINIT gives the forces and stresses, and our own scripts fit the constants to them. Outside our DFT code they also relax the atoms, and they correct VASP's stress for its cutoff."}, "notes": ["Our DFT code strained the relaxed crystal, in PBEsol."], "values": {"bulk_modulus_in_GPa": 301, "shear_modulus_in_GPa": 257, "Young's_modulus_in_GPa": 599}, "structure": {"cell": {"a": 2.981, "c": 2.986}, "sites": [["V", "1a", 0, 0, 0], ["B", "2d", "1/3", "2/3", 0.5]], "relaxed_in": "PBEsol", "starting_structure": "a measured one from the Crystallography Open Database"}, "notes_on_the_results": {"notes": ["Elastic constants in GPa (atoms relaxed under strains of about 2%, x along a and y in the plane of a and b): C₁₁ = 712, C₁₂ = 127, C₁₃ = 135, C₃₃ = 515, C₄₄ = 243.", "A polycrystal, by Hill's mean: bulk modulus 301 GPa, shear modulus 257 GPa, Young's modulus 599 GPa, Poisson's ratio 0.17."]}, "run_times": {"this_calculation": ["Our DFT code, PBEsol relaxation in a fixed cell for the elastic constants, 2 runs (3 atoms, 25×25×25 k-mesh, 1 step): 3 s each on 4 vCPUs (AMD EPYC).", "Our DFT code, PBEsol relaxation in a fixed cell for the elastic constants, 2 runs (3 atoms, 25×25×25 k-mesh, 3 steps): 10 to 16 s each on 16 vCPUs (AMD EPYC).", "Together these used 7.3 vCPU-minutes."]}}